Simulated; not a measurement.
{"formula": "BaSn2S3", "space_group": "P2_1/m", "property": "Bader charges", "method": {"name": "r²SCAN+rVV10, with Bader's analysis of the density", "program": "our DFT code", "known_error": "In our tests on over 100 crystals, our DFT code's and VASP's mean charges of an element differed by 0.01 e in the median, and by about 0.3 e at most, in perchlorates, where our DFT code's match a calculation with all the electrons."}, "notes": ["Sites are numbered by element in the order of the structure's list, and are given only where an element's atoms differ by 0.05 e or more.", "A Bader charge is not an oxidation state: in a salt it's usually smaller, and in an alloy it also counts how the atoms share the space.", "Our own script averages the atoms' charges, and gives any maximum of the density on a bond between two like atoms of a non-metal or metalloid to those atoms.", "The values leave out spin–orbit coupling.", "The remaining notes are on the crystal's structure and ground state.", "The gap in r²SCAN+rVV10 is typically 20 to 30% too narrow, by our tests."], "caution": "The crystal's structure or ground state is in some doubt; see the notes after the results.", "values": {"mean_charges_e": {"Ba": 1.48, "Sn": 0.96, "S": -1.13}, "charges_of_unlike_sites_e": {"Sn1": 0.94, "Sn2": 1.0, "Sn3": 0.95, "Sn4": 0.96, "S1": -1.13, "S2": -1.09, "S3": -1.17, "S4": -1.11, "S5": -1.19, "S6": -1.11}, "mean_basin_volumes_Å3": {"Ba": 26.1, "Sn": 23.9, "S": 29.2}}, "structure": {"cell": {"a": 6.162, "b": 13.522, "c": 11.844, "beta": 100.9}, "sites": [["Ba", "2e", 0.1207, 0.25, 0.476], ["Ba", "4f", 0.2067, 0.0782, 0.871], ["Sn", "2e", 0.6169, 0.25, 0.7933], ["Sn", "2e", 0.8427, 0.25, 0.1009], ["Sn", "4f", 0.2212, 0.5511, 0.4488], ["Sn", "4f", 0.4547, 0.1142, 0.2266], ["S", "2e", 0.2484, 0.25, 0.0701], ["S", "2e", 0.5725, 0.25, 0.3785], ["S", "2e", 0.9597, 0.25, 0.7174], ["S", "4f", 0.0876, 0.0792, 0.2897], ["S", "4f", 0.2576, 0.6069, 0.0505], ["S", "4f", 0.408, 0.0714, 0.6138]], "relaxed_in": "r²SCAN+rVV10", "starting_structure": "a measured one from the Crystallography Open Database"}, "ground_state": {"method": "r²SCAN+rVV10", "program": "our DFT code", "energy_above_hull_meV_per_atom": 0, "magnetic_order": "none"}, "notes_on_the_results": {"notes": ["The remaining notes are on the crystal's structure and ground state.", "Learned potentials relaxed some other structures of this formula and put them higher, and DFT didn't calculate them, so one may still be lower."]}, "run_times": {"this_property": ["Our DFT code, r²SCAN+rVV10 single point with Bader charges (36 atoms, 54 k-points): 50 s on 16 vCPUs (AMD EPYC)."]}}